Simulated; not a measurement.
{"formula": "Al2TeS2", "space_group": "I4_1md", "property": "surface energy and band edges", "of": {"face": "(1 0 1)", "terminations": ["half a plane of Te, with S at 0.82 Å beneath it as cut", "half a plane of Te, with Al at 0.71 Å beneath it as cut"]}, "method": {"name": "r²SCAN+rVV10 on a slab", "program": "dft"}, "notes": ["The cut leaves half of one plane on each side, and a face that ends in a whole plane can have very different values.", "The cut breaks 2.3 Al–S (2.27 Å) and 2.3 Al–Te (2.56 Å) bonds per nm², for the two new faces together.", "The slab's two sides differ, so its energy and stress are their means, and any pair of numbers is in the order of the terminations.", "The slab is bare and stoichiometric. A learned potential (PET-OMat) chose its cut.", "The values leave out spin–orbit coupling.", "The remaining notes are on the crystal's structure and ground state.", "The gap in r²SCAN+rVV10 is typically 20 to 30% too narrow, by our tests."], "caution": "Some of these results are doubtful; see the notes after them.", "values": {"mean_surface_energy_J_per_m2": null, "ionisation_energy_eV": null, "electron_affinity_eV": null}, "structure": {"cell": {"a": 7.061, "c": 10.098}, "sites": [["Al", "8b", 0, 0.2178, 0], ["Te", "4a", 0, 0, 0.5903], ["S", "8b", 0, 0.2592, 0.2234]], "relaxed_in": "r²SCAN+rVV10", "starting_structure": "a calculated one, made by putting other elements into a structure from the Materials Project or the Crystallography Open Database and relaxing it with the learned potential PET-OMat", "slab": {"atoms": 80, "thickness_A": 23.1, "surface_cell": {"a": 7.1, "b": 12.25, "gamma": 90.4}}}, "ground_state": {"method": "r²SCAN+rVV10", "program": "dft", "energy_above_hull_meV_per_atom": 0, "magnetic_order": "none"}, "notes_on_the_results": {"notes": ["As cut, the slab has an electric field inside, from a polar cut or from charge that passes between its sides, and it wasn't relaxed. Another termination of this face needn't have one. Such a field tilts a slab's levels, and makes its energy depend on its thickness. So its figures are unreliable, and none is given as a value."], "on_the_method": {"known_error": "None applies, since it gives no value."}}, "run_times": {"this_property": ["The learned potential PET-OMat, first guess at the structure, which DFT may not use (10 atoms): 9 s on 4 vCPUs (AMD EPYC).", "The learned potential PET-OMat, screening and relaxations of candidate slabs, 4 runs (at most 128 atoms): from 98 s (1 face) to 11 min (12 faces) on 16 vCPUs (AMD EPYC), summing to 17 min.", "r²SCAN+rVV10 relaxation in a fixed cell, 4 runs (cell with vacuum): from 21 s (30 atoms, 9 k-points, 6 steps) to 37 s (50 atoms, 9 k-points, 6 steps) on 16 vCPUs (AMD EPYC), summing to 2.0 min.", "r²SCAN+rVV10 single point, 14 runs: from 14 s (30 atoms, 9 k-points, cell with vacuum) to 4.2 min (80 atoms, 40 k-points, cell with vacuum) on 16 vCPUs (AMD EPYC), summing to 12 min.", "r²SCAN+rVV10 single point, 7 runs: from 10 s (10 atoms, 45 k-points) to 32 s (30 atoms, 4 k-points, cell with vacuum) on 4 vCPUs (AMD EPYC), summing to 2.1 min.", "r²SCAN+rVV10 single point with band energies, 2 runs (50 atoms, cell with vacuum): 49 s (9 k-points, bands at 20 k-points) and 50 s (6 k-points, bands at 14 k-points) on 16 vCPUs (AMD EPYC).", "r²SCAN+rVV10 single point with band energies (10 atoms, 3×3×3 k-mesh, bands at 1 k-point): 7 s on 4 vCPUs (AMD EPYC).", "HSE06 single point with band energies (10 atoms, 3×3×3 k-mesh, bands at 3 k-points): 12 s on 16 vCPUs (AMD EPYC).", "HSE06 single point, 2 runs (30 atoms, 4 k-points, cell with vacuum): 32 to 39 s each on 16 vCPUs (AMD EPYC).", "Together these used 9.4 vCPU-hours.", "These runs were for 6 cuts of its faces together."]}}